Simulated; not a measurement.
{"formula": "Nb2Te3S", "space_group": "P3m1", "property": "magnetic ground state among collinear orders", "method": {"name": "r²SCAN+rVV10", "program": "dft", "known_error": "On metals with no moment on V to Ni or in an f shell in our tests, it told rightly whether a magnet has a net moment or is an antiferromagnet in 4 of 7, gave moments to 7 of 18 that have no magnetic order, and made weak magnets' moments several times too large. Its competing phases and elements may have used any of our builds. Put on one zero, their energies agreed within 0.13 meV per atom in nine of ten, but about one magnetic run in fifty ended in another state."}, "notes": ["The moments are spins alone, and a site's is that within a sphere whose radius is about 0.4 of its atom's shortest bond.", "A label such as Nb1 counts that element's sites, in the structure's order.", "The values with spin–orbit coupling rest on a further run, with no atom moved and the spins started along c. All the others leave it out.", "r²SCAN+rVV10 can give a metal moments that are too large, or that the real one lacks, and can choose the wrong order."], "caution": "Some of these results are doubtful; see the notes after them.", "values": {"magnetic_order": "ferromagnetic", "kind_of_order_is_decided_in_this_method": false, "net_moment_μB_per_formula_unit": 1.62, "magnetisation_T": 0.12, "site_moments_μB": {"Nb1": 0.57, "Nb2": 0.41, "S": 0.04}, "spin_polarisation_at_fermi_level_percent": -41, "with_spin_orbit": {"sizes_of_spin_moments_μB": {"Nb": {"from": 0.41, "to": 0.56}}, "net_spin_moment_μB_per_formula_unit": 1.6}, "without_it_on_the_same_k_points": {"sizes_of_spin_moments_μB": {"Nb": {"from": 0.41, "to": 0.57}}, "net_spin_moment_μB_per_formula_unit": 1.63}, "list_of_orders": [{"order": "parallel spins", "energy_meV_per_magnetic_atom": 0}, {"order": "spins opposed in none of the Nb1–Nb1 pairs at 3.61 Å, none of the Nb1–Nb2 pairs at 6.30 Å and all at 7.34 Å", "energy_meV_per_magnetic_atom": 0.1}, {"order": "spins opposed in none of the Nb1–Nb1 pairs at 3.61 Å, all of the Nb1–Nb2 pairs at 6.30 Å and none at 7.34 Å", "energy_meV_per_magnetic_atom": 0.9}]}, "structure": {"cell": {"a": 3.606, "c": 13.649}, "sites": [["Nb", "1a", 0, 0, 0], ["Nb", "1a", 0, 0, 0.462], ["Te", "1b", "1/3", "2/3", 0.136], ["Te", "1b", "1/3", "2/3", 0.8635], ["Te", "1c", "2/3", "1/3", 0.6026], ["S", "1c", "2/3", "1/3", 0.3607]], "relaxed_in": "r²SCAN+rVV10", "starting_structure": "a calculated one from the Open Quantum Materials Database"}, "ground_state": {"method": "r²SCAN+rVV10", "program": "dft", "energy_above_hull_meV_per_atom": 61}, "notes_on_the_results": {"notes": ["By their coarse meshes of k-points, the list's energies can be several meV off.", "The polarisation is averaged over about 0.1 eV, and is negative since it favours the minority spin.", "The magnetic order is undecided, since the lowest states are too close to rank with confidence. One of them has opposed spins and no net moment, and the values are for another.", "This is the lowest state found from 12 collinear starts. The list's distances and energies, per Nb, are from rougher runs with fewer k-points, on the structure relaxed from parallel spins. With the two compared states relaxed and with the full k-points, the best other state lies 0.1 meV per Nb higher. The list leaves out further states, from +1.7 up."]}}